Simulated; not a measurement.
{"formula": "RbAgNpCl6", "space_group": "P-31c", "property": "relaxed structure and formation energy", "method": {"name": "r²SCAN+U (U = 1 eV on Np)", "program": "dft", "known_error": "On 18 oxides and halides of Np and Pu in our tests, each left out of the fit of its elements' energies, it missed measured formation enthalpies by 0.04 eV per atom on average, but, partly against estimated enthalpies, it put some halides 0.05 to 0.27 too low."}, "notes": ["A learned potential took the relaxation's first steps, and DFT finished it. No distortion of lower symmetry was looked for, except any that an order of spins or orbitals brings, so the crystal may be unstable against one.", "The values with spin–orbit coupling rest on a further run, with no atom moved and the spins started along c. All the others leave it out.", "The hull is built from a list of measured and predicted phases of these elements, in the same method. Most of those were relaxed by a learned potential and then loosely by DFT, which in a few left the potential's cell as it was.", "The energies of the metals with a U, and of O₂, F₂ and Cl₂, each have a shift that is fitted to measured formation enthalpies.", "In our tests on halides, partly against estimated enthalpies, the method favoured trivalent Np too much, by up to 0.25 eV per atom, which bears on the energy above the hull.", "The formation energy is relative to bcc Rb, fcc Ag, Np's fitted energy and Cl₂'s fitted energy.", "Our list of phases has no other structure of this formula, so none was compared.", "The moments on neptunium are the spins alone, without the orbital moment, which opposes the spin and is usually as large or larger. The real moments on neptunium, and their order, may be quite different, or they may vanish.", "Neptunium has no stable isotope, so this crystal is radioactive.", "The formation energy isn't corrected for spin–orbit coupling.", "In our tests on NpO₂ and PuO₂, the gap in r²SCAN+U was 0.9 to 1.4 eV too narrow (against the measured gaps in McCleskey et al., J. Appl. Phys. 113, 013515, 2013).", "r²SCAN+U can choose the wrong magnetic order, or give one to a crystal that really has none."], "caution": "Some of these results are doubtful; see the notes after them.", "structure": {"cell": {"a": 6.886, "c": 14.875}, "sites": [["Rb", "2b", 0, 0, 0], ["Ag", "2c", "1/3", "2/3", 0.25], ["Np", "2d", "2/3", "1/3", 0.25], ["Cl", "12i", 0.0156, 0.366, 0.647]], "relaxed_in": "r²SCAN+U (U = 1 eV on Np)", "before_relaxation": {"source": "a calculated one from the Alexandria database", "space_group": "P-31c", "cell": {"a": 7.004, "c": 14.739}, "sites": [["Rb", "2b", 0, 0, 0], ["Ag", "2c", "1/3", "2/3", 0.25], ["Np", "2d", "2/3", "1/3", 0.25], ["Cl", "12i", 0.0189, 0.3741, 0.6456]]}}, "values": {"formation_energy_eV_per_atom": -1.835, "energy_above_hull_meV_per_atom": 8, "band_gap_eV": 1.65, "gap_is_direct": true, "least_direct_gap_eV": 1.65, "density_g_per_cm3": 3.5, "volume_Å3_per_atom": 33.94, "magnetic_order": "ferromagnetic", "kind_of_order_is_decided_in_this_method": false, "net_moment_μB_per_formula_unit": 3.0, "band_gap_with_spin_orbit_eV": 1.61, "dimensions_of_bonding": 3, "is_polar": false, "nearest_neighbours_Å": {"Np–Cl": 2.63, "Ag–Cl": 2.76, "Rb–Cl": 3.3}, "neighbours": {"Rb": "6 Cl at 3.30 Å [RbCl₆ octahedron, angles 81 to 99°]", "Ag": "6 Cl at 2.76 Å [AgCl₆ octahedron, angles 82 to 94°]", "Np": "6 Cl at 2.63 Å [NpCl₆ octahedron, angles 88 to 94°]", "Cl": "1 Np at 2.63 Å, 1 Ag at 2.76 Å and 1 Rb at 3.30 Å"}, "shortest_distances_of_other_pairs_Å": {"Ag–Np": 3.98}, "lowest_mixture_of_other_formulas": [{"formula": "Ag2NpCl6", "space_group": "Pnnm", "share_of_atoms": 0.5, "formation_energy_eV_per_atom": -1.448, "structure_is_from": "OQMD"}, {"formula": "Rb2NpCl6", "space_group": "P2_1/c", "share_of_atoms": 0.5, "formation_energy_eV_per_atom": -2.239, "structure_is_from": "Alexandria"}], "energy_above_that_mixture_meV_per_atom": 8}, "notes_on_the_results": {"notes": ["The lowest orders that were compared lie within 1 meV per magnetic atom of each other, so in this method the crystal would order only below about 10 K, if at all, unless other pairs of spins couple more strongly.", "Through its 6 Cl, Ag shares edges with 3 Np. Through its 6 Cl, Np shares edges with 3 Ag. That count leaves out Rb.", "The magnetic order is undecided, since the lowest states are too close to rank with confidence.", "Occupations of the f shells' natural orbitals, out of 1 for each spin, with U = 1 eV on Np: Np, majority 1.00 × 3, 0.15 × 2, 0.14, 0.00 and minority 0.10 × 2, 0.09, 0.03 × 3, 0.00. These 5f orbitals are found without spin–orbit coupling, which would mix them, so the real states are combinations of them.", "The electrons with a U may settle in several states, and this is the lowest that a search found in this cell.", "The band gap is direct, at Γ. Both edges of the gap belong to the majority spin."]}, "run_times": {"relaxation_and_ground_state": ["The learned potential PET-OMat, first guess at the structure, which DFT may not use (18 atoms): 8 s on 4 vCPUs (Intel Xeon).", "r²SCAN+U single point, 8 runs (18 atoms): from 25 s (12 k-points, light settings) to 1.8 min (32 k-points, spin-polarised) on 4 vCPUs (Intel Xeon), summing to 7.5 min.", "r²SCAN+U single point, 6 runs (spin-polarised): from 12 s (36 atoms, 6 k-points, light settings) to 41 s (18 atoms, 75 k-points) on 16 vCPUs, summing to 2.5 min.", "r²SCAN+U search for the lowest filling of the orbitals, 2 runs (18 atoms, 9 k-points, spin-polarised, light settings): 32 to 33 s each on 4 vCPUs (Intel Xeon).", "r²SCAN+U relaxation (18 atoms, 32 k-points, spin-polarised, 8 steps): 69 s on 16 vCPUs (AMD EPYC).", "r²SCAN+U single point with band energies, 3 runs (18 atoms, spin-polarised): from 14 s (12 k-points, bands at 12 k-points) to 45 s (75 k-points, bands at 3 k-points) on 16 vCPUs, summing to 84 s.", "r²SCAN+U+SOC single point with band energies (18 atoms, 12 k-points, bands at 12 k-points): 2.5 min on 16 vCPUs (Intel Xeon).", "Together these used 2.6 vCPU-hours."]}}